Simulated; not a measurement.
{"formula": "Zr3Co5B2", "space_group": "P4/mbm", "property": "relaxed structure and formation energy", "method": {"name": "r²SCAN", "program": "dft", "known_error": "On magnetic metals in our tests, it missed measured formation enthalpies by 0.08 eV per atom and volumes by 2% on average. Its competing phases and elements may have used any of our builds. Put on one zero, their energies agreed within 0.13 meV per atom in nine of ten, but about one magnetic run in fifty ended in another state."}, "notes": ["A learned potential took the relaxation's first steps, and DFT finished it. No distortion of lower symmetry was looked for, except any that an order of spins or orbitals brings, so the crystal may be unstable against one.", "The hull is built from a list of measured and predicted phases of these elements, in the same method. Most of those were relaxed by a learned potential and then loosely by DFT, which in a few left the potential's cell as it was.", "In our tests the cohesive energies of 22 transition metals missed by 0.4 eV per atom on average, and a compound carries its elements' errors in proportion.", "The states at the Fermi level are averaged over about 0.1 eV.", "A label such as Zr1 counts that element's sites, in the structure's order.", "The formation energy is relative to ω-Zr (lower in r²SCAN than its usual form), ferromagnetic fcc Co (lower in r²SCAN than its usual form) and α-rhombohedral B.", "Our list of phases has no other structure of this formula, so none was compared.", "r²SCAN puts the magnetic metals Cr, Fe and Co too low in energy beside many of their compounds, so one that has been made can seem unstable, most of all where that element is among its competing phases. In our tests, the formation energies of CoSb, Co₂P, Zr₂Co, HfCo₂, FeGe, FeSi and Cr₃Si lay about 0.1 to 0.2 eV per atom above measured ones, but those of Pt's alloys with Cr or Fe (CrPt₃, FePt, FePt₃ and Fe₃Pt) lay about as far below.", "r²SCAN can give a metal moments that are too large, or that the real one lacks, and can choose the wrong order."], "caution": "Some of these results are doubtful; see the notes after them.", "values": {"formation_energy_eV_per_atom": -0.414, "energy_above_hull_meV_per_atom": 64, "cohesive_energy_eV_per_atom": 5.72, "band_gap_eV": 0.0, "states_at_fermi_level_per_eV_per_atom": 0.45, "unenhanced_sommerfeld_coefficient_mJ_per_K2_per_mol_of_atoms": 1.07, "density_g_per_cm3": 7.85, "volume_Å3_per_atom": 12.49, "magnetic_order": "ferromagnetic", "kind_of_order_is_decided_in_this_method": false, "net_moment_μB_per_formula_unit": 2.68, "dimensions_of_bonding": 3, "is_polar": false, "nearest_neighbours_Å": {"Co–B": 2.1, "Zr–B": 2.65, "Zr–Co": 2.66}, "neighbours": {"Zr1": "8 Co at 2.66 Å and 6 Zr (2 at 3.07 and 4 at 3.33 Å)", "Zr2": "3 B (1 at 2.65 and 2 at 2.69 Å), 10 Co (2 at 2.71, 4 at 2.81 and 4 at 2.82 Å) and 4 Zr (2 at 3.07 and 2 at 3.33 Å)", "Co1": "4 B at 2.14 Å, 4 Co at 2.50 Å and 4 Zr at 2.71 Å", "Co2": "2 B at 2.10 Å (94° apart), 2 Co at 2.50 and 2.56 Å and 6 Zr (2 at 2.66, 2 at 2.81 and 2 at 2.82 Å)", "B": "6 Co (4 at 2.10 and 2 at 2.14 Å) and 3 Zr (1 at 2.65 and 2 at 2.69 Å) [BCo₆Zr₃ tricapped trigonal prism]"}, "lowest_mixture_of_other_formulas": [{"formula": "Zr6Co23", "space_group": "Fm-3m", "share_of_atoms": 0.512, "formation_energy_eV_per_atom": -0.195, "structure_is_from": "the Materials Project"}, {"formula": "ZrB2", "space_group": "P6/mmm", "share_of_atoms": 0.3, "formation_energy_eV_per_atom": -1.063, "structure_is_from": "the Materials Project"}, {"formula": "ZrCo", "space_group": "Pm-3m", "share_of_atoms": 0.188, "formation_energy_eV_per_atom": -0.318, "structure_is_from": "the Materials Project"}], "energy_above_that_mixture_meV_per_atom": 64}, "structure": {"cell": {"a": 9.022, "c": 3.068}, "sites": [["Zr", "2a", 0, 0, 0], ["Zr", "4g", 0.1747, 0.6747, 0], ["Co", "2c", 0, 0.5, 0.5], ["Co", "8j", 0.0686, 0.2312, 0.5], ["B", "4g", 0.3827, 0.8827, 0]], "relaxed_in": "r²SCAN", "before_relaxation": {"source": "a guess, made by putting other elements into another crystal's structure, and relaxing or resizing it with learned potentials", "space_group": "P4/mbm", "cell": {"a": 8.814, "c": 3.186}, "sites": [["Zr", "2a", 0, 0, 0], ["Zr", "4g", 0.1737, 0.6737, 0], ["Co", "2c", 0, 0.5, 0.5], ["Co", "8j", 0.0696, 0.2297, 0.5], ["B", "4g", 0.3824, 0.8824, 0]]}}, "notes_on_the_results": {"notes": ["The magnetic order is undecided, since the lowest states are too close to rank with confidence."]}, "run_times": {"relaxation_and_ground_state": ["The learned potential PET-OMat, first guess at the structure, which DFT may not use (20 atoms): 10 s on 4 vCPUs (Intel Xeon).", "r²SCAN single point, 2 runs (20 atoms): 15 s (162 k-points, light settings) and 21 s (63 k-points, spin-polarised) on 4 vCPUs (AMD EPYC).", "r²SCAN single point, 20 runs (spin-polarised): from 11 s (20 atoms, 162 k-points, light settings) to 2.1 min (40 atoms, 180 k-points) on 16 vCPUs (AMD EPYC), summing to 14 min.", "r²SCAN relaxation, 7 runs (spin-polarised): from 35 s (20 atoms, 144 k-points, 6 steps) to 2.0 min (20 atoms, 144 k-points, 12 steps) on 16 vCPUs (AMD EPYC), summing to 7.7 min.", "r²SCAN single point (40 atoms, 90 k-points, spin-polarised, light settings): 60 s on 16 vCPUs (AMD EPYC).", "r²SCAN single point with band energies (20 atoms, 360 k-points, bands at 118 k-points, spin-polarised): 45 s on 16 vCPUs (AMD EPYC).", "Together these used 6.4 vCPU-hours."]}}